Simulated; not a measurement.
{"formula": "Cs2RbCrCl6", "space_group": "Fm-3m", "property": "electric field gradients and quadrupole couplings", "method": {"name": "r²SCAN+U+rVV10 (U = 1 eV on Cr)", "program": "dft", "known_error": "In our tests on 74 crystals, none a known magnet or with a U, 83 quadrupole couplings lay typically 10% from the measured ones, but small ones can be far off, and in four salts with nearly degenerate d orbitals Fe's Mössbauer splittings were mostly 1.6 to 3 times too large."}, "notes": ["The gradients are for atoms at rest. Vzz is the tensor's principal value of largest size. A coupling is the size of eQVzz/h, for the isotope's tabulated quadrupole moment Q (Stone, IAEA, INDC(NDS)-0833, 2021).", "The gradients are those of the magnetic state, whose order, uneven filling of the orbitals or slight distortion can give a site a gradient or an asymmetry that the structure's symmetry forbids. Where it makes a site's atoms differ, the largest is given. An NQR line leaves out the hyperfine field of that order, which would split it.", "The remaining notes are on the crystal's structure and ground state.", "In our tests on five chlorides and bromides, the gap in r²SCAN with a U was up to 1.5 eV too narrow.", "r²SCAN+U+rVV10 can choose the wrong magnetic order, or give one to a crystal that really has none."], "values": {"sites": {"Cs": {"Vzz_1e21_V_per_m2": 0.0}, "Rb": {"Vzz_1e21_V_per_m2": 0.0}, "Cr": {"Vzz_1e21_V_per_m2": 0.0}, "Cl": {"Vzz_1e21_V_per_m2": 10.9, "asymmetry": 0.0, "Vzz_axis": "along ⟨100⟩ (towards a neighbouring Cr)", "isotope": "35Cl", "quadrupole_coupling_size_MHz": 21.5, "highest_NQR_line_MHz": 10.7}}}, "structure": {"cell": {"a": 10.765}, "sites": [["Cs", "8c", 0.25, 0.25, 0.25], ["Rb", "4a", 0, 0, 0], ["Cr", "4b", 0.5, 0.5, 0.5], ["Cl", "24e", 0.2816, 0, 0]], "relaxed_in": "r²SCAN+U+rVV10 (U = 1 eV on Cr)", "starting_structure": "a calculated one from the Alexandria database"}, "ground_state": {"method": "r²SCAN+U+rVV10", "program": "dft", "energy_above_hull_meV_per_atom": 11, "magnetic_order": "antiferromagnetic"}, "notes_on_the_results": {"notes": ["Among the atoms of Cl, Vzz lies along 3 different directions.", "By Löwdin's projections, Cl's p orbital along the axis of Vzz holds 1.73 electrons, and the two across it 1.90 each on average. These counts move charge from anions to cations, so they compare only between sites with like neighbours, and to about 0.03 electron. In our tests an imbalance of under 0.2 electron followed the gradient poorly.", "The remaining notes are on the crystal's structure and ground state.", "The spins lie 7.6 Å or more apart and hardly couple, so they would be paramagnetic at all but the lowest temperatures."]}, "run_times": {"this_property": ["r²SCAN+U+rVV10 single point with electric field gradients (20 atoms, 64 k-points, spin-polarised): 23 s on 16 vCPUs (Intel Xeon).", "r²SCAN+U+rVV10 single point (20 atoms, 64 k-points, spin-polarised): 44 s on 16 vCPUs (Intel Xeon).", "Together these used 18 vCPU-minutes."]}}